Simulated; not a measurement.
{"material": "amorphous Sn₅₄In₄₆ oxide", "nominal_atomic_percent": {"In": 16.61, "O": 63.9, "Sn": 19.49}, "how_its_cells_were_made": "The learned potential PET-MAD-S 1.6 cooled 6 melts of about 97 atoms (starting temperature 3500 to 3900 K) at 77 to 85 K/ps, with its pressure corrected to DFT's, to 45% of their starting temperature, and then to 300 K in a few ps. VASP, in r²SCAN+rVV10 without spin, then relaxed each glass's atoms and volume at 0 K. Springs kept the hot anions from pairing. So fast a quench leaves more disorder than a real glass has, and the composition may really crystallise or unmix.", "cell": "Number 6 of 6. One cell's values scatter about the glass's.", "atoms_in_the_cell": {"In": 16, "O": 62, "Sn": 19}, "structure": {"method": "A learned potential's quench, last relaxed in r²SCAN+rVV10 by our DFT code.", "cubic_cell_side_angstrom": 10.83, "positions_angstrom": {"In": [[9.4, 8.35, 10.35], [5.56, 3.6, 4.34], [2.47, 3.6, 4.8], [7.84, 6.23, 3.68], [8.39, 2.48, 9.94], [1.15, 8.93, 6.74], [9.8, 3.98, 2.0], [6.12, 1.85, 7.03], [5.08, 8.04, 4.26], [8.66, 2.67, 4.86], [1.67, 9.86, 9.79], [4.62, 4.2, 9.25], [5.29, 9.82, 9.1], [10.32, 0.66, 1.05], [0.27, 0.83, 4.08], [4.5, 5.41, 1.8]], "O": [[6.83, 3.07, 8.7], [7.0, 2.31, 3.55], [1.93, 2.84, 6.66], [0.82, 4.61, 1.21], [9.31, 10.35, 4.16], [3.22, 9.06, 3.57], [5.55, 5.18, 0.07], [5.13, 7.8, 2.08], [1.18, 5.35, 4.71], [3.86, 3.55, 2.81], [9.66, 4.13, 6.88], [5.92, 5.47, 8.0], [7.81, 3.47, 1.0], [9.81, 2.07, 2.85], [0.48, 6.77, 7.03], [4.13, 4.72, 5.33], [5.35, 8.13, 7.91], [0.51, 7.31, 2.56], [6.73, 0.19, 8.22], [2.05, 8.28, 8.46], [5.39, 1.99, 0.65], [9.21, 4.62, 4.21], [6.11, 5.29, 3.13], [7.39, 7.49, 0.02], [9.46, 7.26, 4.52], [2.66, 6.05, 10.4], [8.23, 0.77, 0.38], [0.49, 10.32, 2.5], [6.81, 10.62, 2.55], [2.86, 6.38, 2.46], [10.46, 1.99, 5.62], [9.0, 8.95, 1.56], [8.35, 8.84, 8.62], [5.38, 10.01, 4.95], [10.57, 10.12, 10.3], [4.01, 0.37, 2.44], [4.66, 1.83, 5.35], [3.21, 5.4, 7.97], [1.27, 1.64, 8.9], [2.31, 8.71, 0.61], [0.13, 7.0, 10.22], [10.62, 10.35, 7.25], [2.21, 1.63, 4.0], [0.74, 4.28, 8.87], [2.67, 10.68, 6.28], [9.25, 1.69, 8.2], [7.18, 8.3, 3.52], [4.41, 2.44, 8.09], [7.01, 3.62, 5.99], [8.44, 6.3, 6.89], [1.74, 1.56, 0.88], [3.38, 7.41, 5.54], [10.24, 2.61, 0.11], [8.54, 4.92, 9.53], [6.12, 6.87, 5.64], [7.89, 9.24, 6.15], [3.27, 3.44, 10.7], [8.78, 5.86, 1.76], [5.42, 9.67, 0.33], [3.43, 10.77, 9.11], [0.85, 8.67, 4.75], [7.75, 0.95, 5.86]], "Sn": [[7.35, 10.28, 4.5], [3.58, 2.09, 1.42], [3.67, 0.25, 4.52], [7.73, 4.58, 7.68], [8.69, 10.62, 7.51], [7.5, 5.45, 0.29], [1.4, 6.59, 0.95], [3.82, 9.33, 1.64], [6.94, 8.81, 1.52], [7.19, 7.79, 7.25], [2.87, 1.33, 7.67], [4.49, 6.18, 6.71], [10.19, 5.76, 5.71], [1.98, 7.17, 4.08], [1.51, 6.26, 8.73], [10.16, 8.78, 3.27], [1.27, 3.22, 10.51], [0.08, 2.66, 7.5], [7.0, 1.64, 1.69]]}}, "density": {"method": "The volume that VASP's r²SCAN+rVV10 gave after the learned potential's quench.", "known_error": "It was 4% from the measured density (root mean square) in 45 oxide glasses and dense films.", "g_per_cm3": 6.65}, "thermal_conductivity": {"method": "Calculated by the harmonic theory of Allen and Feldman, in r²SCAN+rVV10 without spin, by our plane-wave PAW DFT code. That relaxed the cell's atoms again at its volume, to 0.003 eV/Å, and found its force constants by perturbation theory, at 500 eV and Γ. They were interpolated to 4×4×4 wavevectors, with the long-ranged forces of the Born charges. A mode's diffusivity sums its couplings to the others by the heat flux, and we gave that sum's delta function a Gaussian's standard deviation of 1.1 meV, which is four spacings of the lower half of the modes. The modes have Bose–Einstein statistics, and the structure is frozen at every temperature. Anharmonicity, the long free paths of sound waves, any electrons' heat and a film's interfaces are left out.", "known_error": "It usually reads low, and it failed its check on films. For about 55 bulk oxide glasses at room temperature, it gave a median 0.8 of the measured value, and 0.65 to 1.1 for eight in ten. About a quarter of those were measured as diffusivities, which we multiplied by our own heat capacities. For 19 oxide and nitride films the median was 0.8 too, but that range was 0.5 to 1.6, and it predicted the changes between one laboratory's films no better than assuming none. In–Zn and In–Ga–Zn oxides read 0.45 to 0.75, and no oxide of Hf or Zr could be checked. Other temperatures are nearly unchecked, and the cold values can be much lower still, as Si₃N₄'s was at 100 K.", "at_300_k_w_per_m_k": 0.755, "along_x_y_and_z_at_300_k_w_per_m_k": [0.755, 0.744, 0.767], "by_temperature_w_per_m_k": {"100 K": 0.427, "150 K": 0.558, "200 K": 0.649, "250 K": 0.711, "300 K": 0.755, "400 K": 0.809, "500 K": 0.838, "600 K": 0.856}}, "dielectric_response": {"method": "Perturbation theory in r²SCAN+rVV10 by our DFT code, on a shifted 2×2×2 mesh, with the ions' part from the harmonic modes at Γ. One soft mode can dominate that part in a cell.", "known_error": "These weren't themselves checked against measurements. In 356 oxide cells both constants were a median 2% above those of a method in VASP, whose static constant erred by about 25% against measured oxides. That one was 1.6 to 1.8 times too high for five of nine films with much La or Zr, and only 0.4 to 0.6 of the four highest measured constants, those of Nb₂O₅, SrTa₂O₆, LaLuO₃ and a bismuth borate.", "electronic_dielectric_constant": 4.33, "static_dielectric_constant": 14.5, "mean_born_charges_e": {"In": 3.31, "O": -2.1, "Sn": 4.05}}, "run_times": ["r²SCAN+rVV10 relaxation, perturbation theory with a field and Allen–Feldman sums in our DFT code (97 atoms): 652 s on 16 vCPUs (AMD EPYC)."]}